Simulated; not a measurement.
{"formula": "BiSn3S6", "space_group": "P2_1/m", "property": "orbital make-up of the electronic states", "method": {"name": "r²SCAN+rVV10, with Löwdin's projections of the states", "program": "our DFT code", "known_error": "In our tests on 61 crystals, our DFT code and VASP agreed within 0.05 eV on a centre and 1 point on a share nine times in ten, but another choice of orbitals often changes a share by 10 to 60% of itself, and typically moves a centre by 0.1 eV, or by 0.3 for an early metal's d and 0.7 for a metal's p."}, "notes": ["Our DFT code projects the states on free atoms' orbitals, made orthogonal by Löwdin's method, and our own script averages over energy, so counts and shares are approximate.", "A shell's centre is the mean energy of the middle 80% of its filled states, over all its element's atoms, and its marks are the means around their 10% and 90% points. Its count includes its share of the bonds, so a formally empty shell has one too.", "Energies are from the Fermi level, and states are counted down to −17 eV. A shell may have gaps between its marks, so its centre is a mean and needn't be a level. Weight in a distant band can pull a mark far out, and the centre too.", "Densities of states are of both spins, and are converged to about 5%, except beside narrow peaks and in dips. Those at the Fermi level are averaged over about 0.1 eV, so beside a steep edge they take in its tail.", "The rest of the states lies in shells that aren't named, such as most elements' outer s, or in no orbital, as between the atoms.", "These states are calculated without spin–orbit coupling, which would split Bi 6p and Sn 5p."], "structure": {"cell": {"a": 10.108, "b": 3.8, "c": 12.986, "beta": 101.24}, "sites": [["Bi", "2e", 0.1732, 0.25, 0.4619], ["Sn", "2e", 0.3515, 0.25, 0.9288], ["Sn", "2e", 0.5818, 0.25, 0.6841], ["Sn", "2e", 0.9436, 0.25, 0.2046], ["S", "2e", 0.037, 0.25, 0.6377], ["S", "2e", 0.1044, 0.25, 0.9387], ["S", "2e", 0.2345, 0.25, 0.2615], ["S", "2e", 0.6046, 0.25, 0.9291], ["S", "2e", 0.6382, 0.25, 0.487], ["S", "2e", 0.6847, 0.25, 0.2087]], "relaxed_in": "r²SCAN+rVV10", "starting_structure": "a calculated one from the Alexandria database"}, "values": {"filled_shells": {"Bi 6s": {"electrons_per_atom": 2.0, "centre_eV": -10.86, "lower_mark_eV": -14.8, "upper_mark_eV": -3.4}, "Bi 6p": {"electrons_per_atom": 2.2, "centre_eV": null, "lower_mark_eV": null, "upper_mark_eV": -2.7}, "Sn 5s": {"electrons_per_atom": 1.5, "centre_eV": -7.03, "lower_mark_eV": -12.4, "upper_mark_eV": -1.4}, "Sn 5p": {"electrons_per_atom": 1.8, "centre_eV": null, "lower_mark_eV": null, "upper_mark_eV": -2.3}, "S 3p": {"electrons_per_atom": 4.6, "centre_eV": -3.47, "lower_mark_eV": -6.6, "upper_mark_eV": -1.7}}, "states_at_the_fermi_level_per_eV_per_atom": 0.23, "mean_states_per_eV_per_atom_in_ranges_from_the_fermi_level": {"−1.5 to 0 eV": 0.18, "−0.3 to 0 eV": 0.18, "0 to 0.3 eV": 0.28, "0 to 1.5 eV": 0.24}, "shares_at_the_fermi_level_percent": {"S 3p": 52, "Sn 5s": 29, "Sn 5p": 8, "Bi 6p": 4, "Bi 6s": 1, "the rest": 6}, "states_at_the_fermi_level_per_eV_per_atom_of_its_element": {"Bi 6s": 0.027, "Bi 6p": 0.082, "Sn 5s": 0.22, "Sn 5p": 0.064, "S 3p": 0.2}}, "ground_state": {"method": "r²SCAN+rVV10", "program": "our DFT code", "energy_above_hull_meV_per_atom": 67, "magnetic_order": "none"}, "notes_on_the_results": {"notes": ["Part of Bi 6p lies far down, among the s bands, which pull its lower mark down to −13.4 eV, and can pull its centre too, which comes out at −5.37 eV, so neither is given as a value.", "Part of Sn 5p lies far down, among the s bands, which pull its lower mark down to −14.0 eV, and can pull its centre too, which comes out at −6.09 eV, so neither is given as a value.", "Within 1.5 eV of the Fermi level the density of states, per eV and atom and averaged over about 0.1 eV, is highest (0.58) at the lower end of that range. Within 1.5 eV of the Fermi level it is lowest (0.004) at −0.80 eV."]}, "run_times": {"this_property": ["Our DFT code, r²SCAN+rVV10 single point with density of states (20 atoms, 108 k-points, 714-point k-mesh for the density of states): 87 s on 16 vCPUs (AMD EPYC)."]}}